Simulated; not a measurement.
{"series": "Capture at the levels of F_O–O_i in α-Al₂O₃", "what_changes": "the charge", "about": "These values are gathered from the members' own records, and the series may have further members that aren't given here. A pair of members is compared in the methods that have both. The methods disagree on it if two put it in opposite orders, each by more than any stated margin, and it's otherwise too close to tell if one is within that margin. Signs are counted likewise. A percentage is null where the mean size is within the margin. Agreement between methods doesn't show that they're right.", "quantities": [{"quantity": "the level above the valence band, in eV", "methods_and_checks": ["DFT, in supercells of 120 to 224 sites, with the screened hybrid HSE06, r²SCAN with 1/ε∞ of exact exchange (DD-r²SCAN), the middle-range hybrid HISS and plain r²SCAN. Each has its own band edges and its own curves, along the line between the two charges' minima. A small v is a vacancy. HSE06's levels passed their lab check, missing 55 measured ones, mostly in Si, Ge and GaN, by 0.13 eV on average (10% of the gap), while HISS's and r²SCAN's failed it. HSE06's differences within a host missed by 0.14 eV, nearly their own mean size, its only three in oxides were about 0.4 eV too shallow, and no gate oxide or silicon nitride was checked."], "members": [{"member": "(+2/+1)", "HSE06": 0.88, "HISS": 1.38, "r²SCAN": 0.25}, {"member": "(+1/0)", "note": "0 is never the stable charge if another defect of the same atoms counts at -1. Its own record has further notes. In F_O–O_i(0), F has left its site.", "HSE06": 3.27, "DD-r²SCAN": 4.23, "HISS": 4.0, "r²SCAN": 2.19}, {"member": "(0/-1)", "note": "0 is never the stable charge if another defect of the same atoms counts at -1. Its own record has further notes. In F_O–O_i(0), F has left its site. In F_O–O_i(-1), F has left its site.", "HSE06": 2.05, "DD-r²SCAN": 3.14, "HISS": 2.58, "r²SCAN": 1.34}]}, {"quantity": "the mean of the two charges' relaxation energies, in eV", "methods_and_checks": ["DFT, in supercells of 120 to 224 sites, with the screened hybrid HSE06, r²SCAN with 1/ε∞ of exact exchange (DD-r²SCAN), the middle-range hybrid HISS and plain r²SCAN. Each has its own band edges and its own curves, along the line between the two charges' minima. A small v is a vacancy. These missed their lab check: 20 in HSE06, mostly in GaN, were too large by 0.17 eV on average (53% of their mean), as an offset and not a factor, though changes within a host were good to 28%."], "members": [{"member": "(+2/+1)", "note": "HSE06's and r²SCAN's rest on an extended curve.", "HSE06": 1.77, "DD-r²SCAN": 1.99, "HISS": 1.96, "r²SCAN": 1.58}, {"member": "(+1/0)", "note": "0 is never the stable charge if another defect of the same atoms counts at -1. Its own record has further notes. In F_O–O_i(0), F has left its site. HSE06's, DD-r²SCAN's, HISS's and r²SCAN's rest on an extended curve.", "HSE06": 4.75, "DD-r²SCAN": 5.23, "HISS": 5.39, "r²SCAN": 4.08}, {"member": "(0/-1)", "note": "0 is never the stable charge if another defect of the same atoms counts at -1. Its own record has further notes. In F_O–O_i(0), F has left its site. In F_O–O_i(-1), F has left its site. r²SCAN's rests on an extended curve.", "HSE06": 2.36, "DD-r²SCAN": 2.69, "HISS": 2.66}]}, {"quantity": "the classical barrier to capturing an electron, in eV, where the level is in the gap and the curves give one under 2.5", "methods_and_checks": ["DFT, in supercells of 120 to 224 sites, with the screened hybrid HSE06, r²SCAN with 1/ε∞ of exact exchange (DD-r²SCAN), the middle-range hybrid HISS and plain r²SCAN. Each has its own band edges and its own curves, along the line between the two charges' minima. A small v is a vacancy. These missed their lab check: half of 16 in HSE06 were 0.12 to 2.3 eV where the measured activation energy is under 0.09, so a high one doesn't show that the real capture is slow."], "members": [{"member": "(+2/+1)", "note": "HSE06's is over 2.5."}, {"member": "(+1/0)", "note": "0 is never the stable charge if another defect of the same atoms counts at -1. Its own record has further notes. In F_O–O_i(0), F has left its site. HSE06's, DD-r²SCAN's, HISS's and r²SCAN's rest on an extended curve.", "HSE06": 0.04, "DD-r²SCAN": 0.0, "HISS": 0.03, "r²SCAN": 0.01}, {"member": "(0/-1)", "note": "0 is never the stable charge if another defect of the same atoms counts at -1. Its own record has further notes. In F_O–O_i(0), F has left its site. In F_O–O_i(-1), F has left its site."}]}, {"quantity": "the classical barrier to capturing a hole, in eV, where the level is in the gap and the curves give one under 2.5", "methods_and_checks": ["DFT, in supercells of 120 to 224 sites, with the screened hybrid HSE06, r²SCAN with 1/ε∞ of exact exchange (DD-r²SCAN), the middle-range hybrid HISS and plain r²SCAN. Each has its own band edges and its own curves, along the line between the two charges' minima. A small v is a vacancy. These missed their lab check: half of 16 in HSE06 were 0.12 to 2.3 eV where the measured activation energy is under 0.09, so a high one doesn't show that the real capture is slow."], "members": [{"member": "(+2/+1)", "note": "DD-r²SCAN's, HISS's and r²SCAN's rest on an extended curve.", "DD-r²SCAN": 0.0, "HISS": 0.07}, {"member": "(+1/0)", "note": "0 is never the stable charge if another defect of the same atoms counts at -1. Its own record has further notes. In F_O–O_i(0), F has left its site.", "DD-r²SCAN": 0.02}, {"member": "(0/-1)", "note": "0 is never the stable charge if another defect of the same atoms counts at -1. Its own record has further notes. In F_O–O_i(0), F has left its site. In F_O–O_i(-1), F has left its site. HSE06's and r²SCAN's rest on an extended curve. In HISS the carrier moves to other atoms on the way to the valence band, and the curves follow it.", "HSE06": 0.02, "HISS": 0.03, "r²SCAN": 0.04}]}]}